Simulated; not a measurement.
{"formula": "PbTiO4", "space_group": "I4_1md", "property": "Seebeck coefficient against doping and temperature", "of": {"carriers": "holes"}, "method": {"name": "Boltzmann equation at a constant relaxation time, on r²SCAN's bands with spin–orbit coupling", "program": "The DFT code and BoltzTraP2 26.3.1", "known_error": "In our only tests with gaps over 1 eV in r²SCAN, on three oxides and TiCoSb, whose gaps reach 2.2 eV, it fell short of all 14 measured coefficients, typically by a third."}, "notes": ["BoltzTraP2 interpolated the bands from 102 k-points that symmetry leaves distinct, and misses further points near the edges by about 1 meV.", "Each mass is that of one parabolic band with as many holes and the same conductivity or Seebeck coefficient.", "The values without an axis are for grains of all orientations side by side.", "While one sign of carrier conducts, the coefficient depends on how the relaxation time changes with energy, and not on its length. The second set of values has scattering in proportion to the density of states, which in doped crystals missed measurements by more, nearly always falling short, and sometimes had the wrong sign.", "Doping only moves the Fermi level in the static crystal's bands, which is crude at 10²¹ per cm³. Phonon drag and polarons are left out, and whether the crystal can be so doped or so heated isn't calculated.", "The remaining notes are on the crystal's structure and ground state.", "The gap in r²SCAN is typically 20 to 30% too narrow, by our tests."], "caution": "Some of these results are doubtful; see the notes after them.", "structure": {"cell": {"a": 6.745, "c": 6.41}, "sites": [["Pb", "4a", 0, 0, 0], ["Ti", "4a", 0, 0, 0.4947], ["O", "8b", 0, 0.3021, 0.5214], ["O", "8b", 0, 0.3105, 0.9758]], "relaxed_in": "r²SCAN", "starting_structure": "a calculated one from the Alexandria database"}, "values": {"net_doping_per_cm3": [1e+18, 1e+19, 1e+20, 1e+21], "seebeck_coefficient_microvolt_per_K": {"300 K": [576, 378, 190, 59], "600 K": [670, 472, 278, 115], "900 K": [734, 537, 341, 166]}, "seebeck_coefficient_with_scattering_by_density_of_states_microvolt_per_K": {"300 K": [523, 327, 145, 22], "600 K": [610, 412, 218, 51], "900 K": [659, 464, 267, 85]}, "seebeck_coefficient_by_axis_microvolt_per_K": {"a": {"300 K": [575, 378, 190, 59], "600 K": [670, 472, 278, 115], "900 K": [733, 536, 340, 164]}, "c": {"300 K": [577, 380, 191, 58], "600 K": [670, 472, 278, 115], "900 K": [736, 540, 344, 171]}}, "conductivity_over_relaxation_time_1e18_per_ohm_m_s": {"300 K": [0.015, 0.15, 1.4, 12], "600 K": [0.013, 0.13, 1.3, 11], "900 K": [0.011, 0.11, 1.1, 9.4]}, "conductivity_over_relaxation_time_by_axis_1e18_per_ohm_m_s": {"a": {"300 K": [0.017, 0.17, 1.6, 14], "600 K": [0.015, 0.15, 1.5, 13], "900 K": [0.013, 0.13, 1.2, 11]}, "c": {"300 K": [0.01, 0.1, 1.0, 8.7], "600 K": [0.0094, 0.093, 0.92, 7.9], "900 K": [0.0079, 0.079, 0.78, 6.8]}}, "undoped_seebeck_coefficient_microvolt_per_K": {"900 K": -598}, "undoped_seebeck_coefficient_with_scattering_by_density_of_states_microvolt_per_K": {"900 K": -806}, "undoped_seebeck_coefficient_by_axis_microvolt_per_K": {"a": {"900 K": -395}, "c": {"900 K": -819}}, "undoped_conductivity_over_relaxation_time_1e18_per_ohm_m_s": {"900 K": 0.00059}, "undoped_conductivity_over_relaxation_time_by_axis_1e18_per_ohm_m_s": {"a": {"900 K": 0.00046}, "c": {"900 K": 0.00084}}, "undoped_carriers_of_each_sign_per_cm3": {"900 K": 1.1e+16}, "fermi_level_below_the_valence_band_top_eV": {"300 K": [-0.11, -0.05, 0.02, 0.17], "600 K": [-0.28, -0.16, -0.03, 0.15], "900 K": [-0.47, -0.29, -0.11, 0.11]}, "conductivity_mass_in_electron_masses": {"300 K": [1.9, 1.9, 2.0, 2.3], "600 K": [2.1, 2.1, 2.2, 2.5], "900 K": [2.5, 2.5, 2.6, 3.0]}, "seebeck_mass_in_electron_masses": {"300 K": [1.9, 1.9, 1.9, 2.0], "600 K": [2.0, 2.0, 2.0, 2.1], "900 K": [2.2, 2.2, 2.2, 2.4]}, "highest_power_factor_over_relaxation_time_1e10_W_per_m_K2_s": {"300 K": 5.6, "600 K": 15, "900 K": 26}, "doping_at_that_power_factor_per_cm3": {"300 K": 2e+20, "600 K": 7e+20, "900 K": 1e+21}, "seebeck_coefficient_at_that_power_factor_microvolt_per_K": {"300 K": 138, "600 K": 134, "900 K": 166}, "gap_of_these_bands_eV": 1.54}, "ground_state": {"method": "r²SCAN", "program": "dft", "energy_above_hull_meV_per_atom": 75, "magnetic_order": "none"}, "notes_on_the_results": {"notes": ["The bands have a gap of 1.54 eV, against a gap of 1.52 eV without spin–orbit coupling.", "Within 0.3 eV of their top, the valence bands have maxima at Γ (one valley).", "The undoped values hang on the gap, and the coefficient above all on the assumption that electrons and holes have the same relaxation time. At 900 K they hold only for a perfect crystal, since a real one's defects can outnumber so few carriers. At 900 K the coefficient can be tens of μV/K off, since the sums count no state over 18 kT from the Fermi level. At 300 and 600 K the gap is too wide for the sums to give them.", "The highest power factor is sought among the dopings of 10¹⁷ to 10²¹ per cm³ that give the coefficient the carriers' own sign, and leave the Fermi level within 0.5 eV of the gap. At 900 K it is still rising at one of those limits."]}, "run_times": {"this_property": ["r²SCAN+SOC single point with band energies, 3 runs (12 atoms, 4×4×4 k-mesh): from 14 s (bands at 36 k-points) to 18 s (bands at 59 k-points) on 16 vCPUs (Intel Xeon), summing to 47 s.", "BoltzTraP2, band interpolation and Boltzmann transport (12 atoms, 22 bands, 102 irreducible k-points): 10 s on 4 vCPUs (AMD EPYC).", "BoltzTraP2, band interpolation and search for valleys (12 atoms, 22 bands, 102 irreducible k-points): 3 s on 4 vCPUs (AMD EPYC).", "Together these used 13 vCPU-minutes."]}}